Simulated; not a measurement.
{"formula": "Zr3Cu4Sn4", "space_group": "I-42m", "property": "Bader charges", "method": {"name": "r²SCAN, with Bader's analysis of the density", "program": "our DFT code", "known_error": "In our tests on over 100 crystals, our DFT code's and VASP's mean charges of an element differed by 0.01 e in the median, and by about 0.3 e at most, in perchlorates, where our DFT code's match a calculation with all the electrons."}, "notes": ["Sites are numbered by element in the order of the structure's list, and are given only where an element's atoms differ by 0.05 e or more.", "A Bader charge is not an oxidation state: in a salt it's usually smaller, and in an alloy it also counts how the atoms share the space.", "Our own script averages the atoms' charges, and gives any maximum of the density on a bond between two like atoms of a non-metal or metalloid to those atoms.", "Electrons between the atoms, as in an electride, count as an atom's unless the density has a maximum there.", "The values leave out spin–orbit coupling."], "caution": "The crystal's structure or ground state is in some doubt; see the notes after the results.", "structure": {"cell": {"a": 6.153, "c": 12.29}, "sites": [["Zr", "2a", 0, 0, 0], ["Zr", "4d", 0, 0.5, 0.25], ["Cu", "8i", 0.2528, 0.2528, 0.3753], ["Sn", "4c", 0, 0.5, 0], ["Sn", "4e", 0, 0, 0.2593]], "relaxed_in": "r²SCAN", "starting_structure": "a calculated one from the Open Quantum Materials Database"}, "values": {"mean_charges_e": {"Zr": 1.52, "Cu": -0.79, "Sn": -0.35}, "charges_of_unlike_sites_e": {"Sn1": -0.31, "Sn2": -0.39}, "mean_basin_volumes_Å3": {"Zr": 15.7, "Cu": 18.5, "Sn": 27.9}}, "ground_state": {"method": "r²SCAN", "program": "our DFT code", "energy_above_hull_meV_per_atom": 39, "magnetic_order": "none"}, "notes_on_the_results": {"notes": ["The remaining notes are on the crystal's structure and ground state.", "The ground state's bands, in r²SCAN, touch or overlap only slightly, and that functional can close a real gap."]}, "run_times": {"this_property": ["Our DFT code, r²SCAN single point with Bader charges (11 atoms, 392 k-points): 94 s on 4 vCPUs (Intel Xeon)."]}}